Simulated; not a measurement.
{"formula": "Ca5Pd4Pt", "space_group": "P4/mmm", "property": "orbital make-up of the electronic states", "method": {"name": "r²SCAN, with Löwdin's projections of the states", "program": "our DFT code", "known_error": "In our tests on 61 crystals, our DFT code and VASP agreed within 0.05 eV on a centre and 1 point on a share nine times in ten, but another choice of orbitals often changes a share by 10 to 60% of itself, and typically moves a centre by 0.1 eV, or by 0.3 for an early metal's d and 0.7 for a metal's p."}, "notes": ["Our DFT code projects the states on free atoms' orbitals, made orthogonal by Löwdin's method, and our own script averages over energy, so counts and shares are approximate.", "A shell's centre is the mean energy of the middle 80% of its filled states, over all its element's atoms, and its marks are the means around their 10% and 90% points. Its count includes its share of the bonds, so a formally empty shell has one too.", "Energies are from the Fermi level, and states are counted down to −12 eV. A shell may have gaps between its marks, so its centre is a mean and needn't be a level. Weight in a distant band can pull a mark far out, and the centre too.", "Densities of states are of both spins, and are converged to about 5%, except beside narrow peaks and in dips. Those at the Fermi level are averaged over about 0.1 eV, so beside a steep edge they take in its tail.", "The empty d shell of Ca is projected on for the shares, and not for the counts.", "The d shell of Ca is wide enough to take in part of the neighbours' states, so its weight at the Fermi level can be too high.", "These states are calculated without spin–orbit coupling, which would split Pt 5d."], "caution": "Some of these results are doubtful; see the notes after them.", "values": {"filled_shells": {"Pd 4d": {"electrons_per_atom": 9.7, "centre_eV": -2.64, "lower_mark_eV": -3.3, "upper_mark_eV": -1.9}, "Pt 5d": {"electrons_per_atom": 9.5, "centre_eV": -2.66, "lower_mark_eV": -3.5, "upper_mark_eV": -1.7}}, "states_at_the_fermi_level_per_eV_per_atom": 0.27, "mean_states_per_eV_per_atom_in_ranges_from_the_fermi_level": {"−1.5 to 0 eV": 0.37, "−0.3 to 0 eV": 0.34, "0 to 0.3 eV": 0.27, "0 to 1.5 eV": 0.43}, "shares_at_the_fermi_level_percent": {"Ca 3d": 40, "Pd 4d": 18, "Pt 5d": 3, "the rest": 40}, "states_at_the_fermi_level_per_eV_per_atom_of_its_element": {"Ca 3d": 0.22, "Pd 4d": 0.12, "Pt 5d": 0.087}}, "structure": {"cell": {"a": 3.499, "c": 17.449}, "sites": [["Ca", "1a", 0, 0, 0], ["Ca", "2g", 0, 0, 0.2011], ["Ca", "2g", 0, 0, 0.4031], ["Pd", "2h", 0.5, 0.5, 0.1005], ["Pd", "2h", 0.5, 0.5, 0.3011], ["Pt", "1d", 0.5, 0.5, 0.5]], "relaxed_in": "r²SCAN", "starting_structure": "a calculated one from the Alexandria database"}, "ground_state": {"method": "r²SCAN", "program": "our DFT code", "energy_above_hull_meV_per_atom": 19, "magnetic_order": "none"}, "notes_on_the_results": {"notes": ["Within 1.5 eV of the Fermi level the density of states, per eV and atom and averaged over about 0.1 eV, is highest (0.62) at the lower end of that range. Within 1.5 eV of the Fermi level it is lowest (0.25) at +0.40 eV.", "The rest of the states lies in shells that aren't named, such as most elements' outer s, or in no orbital, as between the atoms. At the Fermi level it is so large that the named shells are a poor description. Most metals' empty p shells aren't projected on, so their neighbours' counts and shares take in part of that weight."]}, "run_times": {"this_property": ["Our DFT code, r²SCAN single point with density of states, 2 runs (10 atoms, 300 k-points, 1,444-point k-mesh for the density of states): 13 to 22 s each on 16 vCPUs (AMD EPYC).", "Of these, the runs added for the analysis of the shells (methods run: r²SCAN) used 3.5 vCPU-minutes.", "Of these, the runs added for the analysis of the Fermi level (methods run: r²SCAN) used 5.9 vCPU-minutes.", "A calculation may also rest on runs that weren't added for it."]}}